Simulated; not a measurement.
{"formula": "Ag4I3Br", "space_group": "I-42m", "property": "refractive index and optical absorption", "method": {"name": "r²SCAN+rVV10 by independent particles, moved to HSE06's gap, without excitons, local fields, phonons or spin–orbit coupling", "program": "dft", "known_error": "In our tests on 54 crystals with direct gaps over 1.2 eV, it missed the refractive index measured below the gap by 3% on average, while Abbe numbers were about a quarter too high, and absorption near the edge was often only half the measured."}, "notes": ["The onsets share the error of HSE06's gap. In our tests on 80 compounds of Cu or Ag, HSE06 missed the measured gap by 0.35 eV on average, and was usually too narrow.", "The remaining notes are on the crystal's structure and ground state.", "r²SCAN+rVV10 puts Cu's and Ag's filled d levels too high, so such a compound's gap is typically 1 to 2 eV too narrow, and can close.", "With spin–orbit coupling a gap in r²SCAN+rVV10 is usually too narrow, so it needn't be nearer the real one than the gap without."], "caution": "Some of these results are doubtful; see the notes after them.", "values": {"refractive_index_at_long_wavelengths": 2.11, "electronic_permittivity": 4.46, "refractive_index_at_589_nm": 2.23, "refractive_index_at_589_nm_by_polarisation": {"across c": 2.23, "along c": 2.24}, "birefringence_at_long_wavelengths": 0.001, "birefringence_at_589_nm": 0.002, "abbe_number": null, "onset_of_direct_absorption_at_1_per_μm_eV": 2.46, "onset_above_band_gap_eV": 0.02, "onset_of_direct_absorption_at_10_per_μm_eV": 3.92, "direct_absorption_at_589_nm_per_μm": 0, "efficiency_of_an_ideal_solar_cell_0.5_μm_thick_by_direct_absorption_percent": 12.9}, "structure": {"cell": {"a": 6.435, "c": 12.868}, "sites": [["Ag", "8i", 0.2425, 0.2425, 0.3783], ["I", "2a", 0, 0, 0], ["I", "4d", 0, 0.5, 0.25], ["Br", "2b", 0, 0, 0.5]], "relaxed_in": "r²SCAN+rVV10", "starting_structure": "a calculated one from the Open Quantum Materials Database"}, "ground_state": {"method": "r²SCAN+rVV10", "program": "dft", "energy_above_hull_meV_per_atom": 37, "magnetic_order": "none"}, "notes_on_the_results": {"notes": ["Every transition is moved up by 0.79 eV, which makes the least direct gap 2.44 eV, as in HSE06. That is also its band gap.", "The transition across r²SCAN+rVV10's least direct gap, at Γ, is allowed: its Kane energy 2|p|²/m is 5.15 eV, as a mean over polarisations (5.1 across c and 5.2 along c). That is summed over the 3 transitions within about 0.03 eV of the lowest.", "Up to 9 eV, the mean ε₂, smoothed by 0.1 eV, has peaks of 3.3 at 5.3 eV, 6.8 at 6.8 eV and 7.7 at 8.1 eV.", "The mean index rises by 0.1663 from 656 to 486 nm, for an Abbe number of 7.4, which doesn't count, since the crystal absorbs at or near those wavelengths.", "Sunlight (AM1.5G) offers 6.9 mA/cm² above the band gap of 2.44 eV, of which a film 500 nm thick on a mirror, with no reflection at its front, absorbs 6.5. With only the radiative loss of a perfect absorber with that gap, a film's efficiency would be 12.9%.", "Spin–orbit coupling, which is left out, narrows the least direct gap by 0.23 eV, and may move the onsets by as much."]}, "run_times": {"this_property": ["HSE06 single point (8 atoms, 32 k-points): 19 s on 16 vCPUs (Intel Xeon).", "r²SCAN+rVV10 single point with independent-particle optics (8 atoms, 75 k-points, 114 bands, k·p interpolation between the k-points): 79 s on 4 vCPUs (Intel Xeon).", "r²SCAN+rVV10 single point with independent-particle optics (8 atoms, 75 k-points, 1 k-point for the optics, 17 empty bands): 72 s on 4 vCPUs (Intel Xeon).", "Together these used 15 vCPU-minutes."]}}